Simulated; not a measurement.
{"formula": "C7H13CoN12", "space_group": "P-1", "property": "electric field gradients and quadrupole couplings", "method": {"name": "r²SCAN+rVV10", "program": "dft", "known_error": "In our tests on 74 crystals, 83 quadrupole couplings of various elements lay typically 10% from the measured ones, and within 25% four times in five, though small ones can be far off."}, "notes": ["The gradients are for atoms at rest. Vzz is the tensor's principal value of largest size. A coupling is the size of eQVzz/h, for the isotope's tabulated quadrupole moment Q (Stone, IAEA, INDC(NDS)-0833, 2021). A site's number counts its element's sites in the structure's order.", "Our tests had no ²H, and no ¹⁴N in a molecule. Where water or a CH₃, NH₃ or NH₄ group turns, a measured coupling is an average, and can be far smaller.", "The remaining notes are on the crystal's structure and ground state.", "r²SCAN makes azides too stable beside N₂. So an azide can seem stable though the real one would release energy by giving off N₂.", "In a crystal of molecules, the gap in r²SCAN+rVV10 was typically 35 to 45% narrower than by G₀W₀ in our tests."], "caution": "Some of these results are doubtful; see the notes after them.", "values": {"sites": {"Co": {"Vzz_1e21_V_per_m2": 0.86, "asymmetry": 0.66, "Vzz_axis": "at 20° to its shortest bond (to N)", "isotope": "59Co", "quadrupole_coupling_size_MHz": 8.72, "highest_NQR_line_MHz": 1.78}, "C1": {"Vzz_1e21_V_per_m2": 3.12, "asymmetry": 0.23}, "C2": {"Vzz_1e21_V_per_m2": 3.96, "asymmetry": 0.05}, "C3": {"Vzz_1e21_V_per_m2": -2.97, "asymmetry": 0.99}, "C4": {"Vzz_1e21_V_per_m2": 3.13, "asymmetry": 0.11}, "C5": {"Vzz_1e21_V_per_m2": 3.05, "asymmetry": 0.29}, "C6": {"Vzz_1e21_V_per_m2": 3.0, "asymmetry": 0.07}, "C7": {"Vzz_1e21_V_per_m2": 2.93, "asymmetry": 0.99}, "N1": {"Vzz_1e21_V_per_m2": -4.17, "asymmetry": 0.52, "isotope": "14N", "quadrupole_coupling_size_MHz": 2.06, "highest_NQR_line_MHz": 1.81}, "N2": {"Vzz_1e21_V_per_m2": -4.95, "asymmetry": 0.11, "isotope": "14N", "quadrupole_coupling_size_MHz": 2.44, "highest_NQR_line_MHz": 1.9}, "N3": {"Vzz_1e21_V_per_m2": 6.01, "asymmetry": 0.42, "isotope": "14N", "quadrupole_coupling_size_MHz": 2.97, "highest_NQR_line_MHz": 2.54}, "N4": {"Vzz_1e21_V_per_m2": -1.2, "asymmetry": 0.98, "isotope": "14N", "quadrupole_coupling_size_MHz": 0.593, "highest_NQR_line_MHz": 0.589}, "N5": {"Vzz_1e21_V_per_m2": -3.81, "asymmetry": 0.19, "isotope": "14N", "quadrupole_coupling_size_MHz": 1.88, "highest_NQR_line_MHz": 1.5}, "N6": {"Vzz_1e21_V_per_m2": 5.74, "asymmetry": 0.23, "isotope": "14N", "quadrupole_coupling_size_MHz": 2.84, "highest_NQR_line_MHz": 2.29}, "N7": {"Vzz_1e21_V_per_m2": -3.96, "asymmetry": 0.63, "isotope": "14N", "quadrupole_coupling_size_MHz": 1.96, "highest_NQR_line_MHz": 1.77}, "N8": {"Vzz_1e21_V_per_m2": -3.7, "asymmetry": 0.11, "isotope": "14N", "quadrupole_coupling_size_MHz": 1.83, "highest_NQR_line_MHz": 1.42}, "N9": {"Vzz_1e21_V_per_m2": -3.5, "asymmetry": 0.31, "isotope": "14N", "quadrupole_coupling_size_MHz": 1.73, "highest_NQR_line_MHz": 1.43}, "N10": {"Vzz_1e21_V_per_m2": -1.16, "asymmetry": 0.8, "isotope": "14N", "quadrupole_coupling_size_MHz": 0.573, "highest_NQR_line_MHz": 0.544}, "N11": {"Vzz_1e21_V_per_m2": -1.14, "asymmetry": 0.96, "isotope": "14N", "quadrupole_coupling_size_MHz": 0.562, "highest_NQR_line_MHz": 0.557}, "N12": {"Vzz_1e21_V_per_m2": 6.41, "asymmetry": 0.36, "isotope": "14N", "quadrupole_coupling_size_MHz": 3.17, "highest_NQR_line_MHz": 2.66}, "H1": {"Vzz_1e21_V_per_m2": 2.71, "asymmetry": 0.04, "isotope": "2H", "quadrupole_coupling_size_MHz": 0.187, "highest_NQR_line_MHz": 0.142}, "H2": {"Vzz_1e21_V_per_m2": 2.68, "asymmetry": 0.06, "isotope": "2H", "quadrupole_coupling_size_MHz": 0.185, "highest_NQR_line_MHz": 0.142}, "H3": {"Vzz_1e21_V_per_m2": 3.23, "asymmetry": 0.07, "isotope": "2H", "quadrupole_coupling_size_MHz": 0.223, "highest_NQR_line_MHz": 0.171}, "H4": {"Vzz_1e21_V_per_m2": 2.65, "asymmetry": 0.05, "isotope": "2H", "quadrupole_coupling_size_MHz": 0.183, "highest_NQR_line_MHz": 0.14}, "H5": {"Vzz_1e21_V_per_m2": 3.14, "asymmetry": 0.09, "isotope": "2H", "quadrupole_coupling_size_MHz": 0.217, "highest_NQR_line_MHz": 0.168}, "H6": {"Vzz_1e21_V_per_m2": 2.87, "asymmetry": 0.03, "isotope": "2H", "quadrupole_coupling_size_MHz": 0.199, "highest_NQR_line_MHz": 0.15}, "H7": {"Vzz_1e21_V_per_m2": 2.77, "asymmetry": 0.1, "isotope": "2H", "quadrupole_coupling_size_MHz": 0.191, "highest_NQR_line_MHz": 0.148}, "H8": {"Vzz_1e21_V_per_m2": 2.75, "asymmetry": 0.07, "isotope": "2H", "quadrupole_coupling_size_MHz": 0.19, "highest_NQR_line_MHz": 0.145}, "H9": {"Vzz_1e21_V_per_m2": 2.71, "asymmetry": 0.05, "isotope": "2H", "quadrupole_coupling_size_MHz": 0.187, "highest_NQR_line_MHz": 0.143}, "H10": {"Vzz_1e21_V_per_m2": 2.91, "asymmetry": 0.05, "isotope": "2H", "quadrupole_coupling_size_MHz": 0.201, "highest_NQR_line_MHz": 0.153}, "H11": {"Vzz_1e21_V_per_m2": 2.82, "asymmetry": 0.09, "isotope": "2H", "quadrupole_coupling_size_MHz": 0.195, "highest_NQR_line_MHz": 0.15}, "H12": {"Vzz_1e21_V_per_m2": 3.26, "asymmetry": 0.08, "isotope": "2H", "quadrupole_coupling_size_MHz": 0.225, "highest_NQR_line_MHz": 0.173}, "H13": {"Vzz_1e21_V_per_m2": 3.2, "asymmetry": 0.05, "isotope": "2H", "quadrupole_coupling_size_MHz": 0.221, "highest_NQR_line_MHz": 0.168}}}, "structure": {"cell": {"a": 6.165, "b": 6.771, "c": 14.953, "alpha": 83.98, "beta": 79.12, "gamma": 85.46}, "sites": [["Co", "2i", 0.22, 0.3544, 0.2238], ["C", "2i", 0.0107, 0.0324, 0.1803], ["C", "2i", 0.084, 0.2167, 0.5479], ["C", "2i", 0.121, 0.4104, 0.6684], ["C", "2i", 0.134, 0.7084, 0.444], ["C", "2i", 0.1676, 0.097, 0.0937], ["C", "2i", 0.2137, 0.2791, 0.6048], ["C", "2i", 0.2149, 0.5765, 0.3791], ["N", "2i", 0.048, 0.7892, 0.7685], ["N", "2i", 0.091, 0.5188, 0.3229], ["N", "2i", 0.102, 0.5599, 0.1428], ["N", "2i", 0.1781, 0.5828, 0.0632], ["N", "2i", 0.2439, 0.6133, 0.9856], ["N", "2i", 0.3135, 0.1387, 0.3094], ["N", "2i", 0.3452, 0.1942, 0.1233], ["N", "2i", 0.42, 0.8275, 0.6006], ["N", "2i", 0.4255, 0.2196, 0.8752], ["N", "2i", 0.4498, 0.16, 0.3538], ["N", "2i", 0.4657, 0.3698, 0.8338], ["N", "2i", 0.4955, 0.5274, 0.7903], ["H", "2i", 0.0937, 0.9207, 0.2223], ["H", "2i", 0.0851, 0.206, 0.0503], ["H", "2i", 0.1201, 0.8284, 0.7023], ["H", "2i", 0.1361, 0.0302, 0.8338], ["H", "2i", 0.1627, 0.6984, 0.797], ["H", "2i", 0.1526, 0.1125, 0.4983], ["H", "2i", 0.2171, 0.4584, 0.7147], ["H", "2i", 0.2414, 0.7491, 0.4878], ["H", "2i", 0.2358, 0.972, 0.0545], ["H", "2i", 0.3847, 0.2249, 0.6007], ["H", "2i", 0.3844, 0.5161, 0.3703], ["H", "2i", 0.4495, 0.0854, 0.1475], ["H", "2i", 0.4405, 0.2726, 0.07]], "relaxed_in": "r²SCAN+rVV10", "starting_structure": "a measured one from the Crystallography Open Database"}, "ground_state": {"method": "r²SCAN+rVV10", "program": "dft", "energy_above_hull_meV_per_atom": 262, "magnetic_order": "none"}, "notes_on_the_results": {"notes": ["By Löwdin's projections, Co's d orbitals hold 7.44 electrons, and dxy + dx²−y² − (dxz + dyz)/2 − dz² is −0.02, with z along the axis of Vzz. These counts move charge from anions to cations, so they compare only between sites with like neighbours, and to about 0.03 electron. A positive imbalance makes Vzz more positive, but uneven p orbitals, which aren't counted, often outweigh it.", "Where the asymmetry is near 1, Vzz's sign and axis say little."]}, "run_times": {"this_property": ["r²SCAN+rVV10 single point with electric field gradients (66 atoms, 72 k-points): 35 s on 16 vCPUs (Intel Xeon).", "r²SCAN+rVV10 single point (66 atoms, 72 k-points): 80 s on 16 vCPUs (Intel Xeon).", "Together these used 31 vCPU-minutes."]}}